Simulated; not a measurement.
{"formula": "SrHfF6", "space_group": "P2_1/c", "property": "dielectric response", "method": {"name": "r²SCAN perturbation theory, at 0 K", "program": "dft", "known_error": "In our tests against measurements, in r²SCAN, electronic permittivities under 5, in transition metals' compounds, were typically 10% off (4 crystals), and static ones under 20 were 4% off (85, mostly measured at room temperature)."}, "notes": ["The indices and the reflectance, at normal incidence, hold well below the gap and above the vibrations, and the polarisability is by Clausius and Mossotti's relation. A single permittivity is a mean over directions, and the single index and the reflectance follow from the mean electronic permittivity. The principal indices are listed lowest first, and the birefringence is their spread.", "Tensors have x along a and y in the plane of a and b, and a Born tensor is that of the atom at its site's listed position, with a row for each direction of the field. An element's sites are numbered in the structure's order.", "The listed frequencies are harmonic, at Γ and transverse, with each degenerate set given once. Stability away from Γ wasn't calculated.", "The values leave out spin–orbit coupling.", "The remaining notes are on the crystal's structure and ground state.", "A real form can lie above another if it is made at high pressure or temperature. DFT can also misrank two forms, as r²SCAN puts rutile above anatase, and hcp Co above bcc.", "The gap of a halide in r²SCAN is typically 25 to 35% too narrow, by our tests."], "values": {"static_permittivity": 7.23, "electronic_permittivity": 2.12, "ionic_permittivity": 5.11, "refractive_index": 1.46, "principal_refractive_indices": [1.447, 1.45, 1.47], "birefringence": 0.024, "reflectance_below_the_gap": 0.034, "electronic_polarisability_Å3_per_formula_unit": 8.31, "static_permittivity_tensor": [[7.55, 0, 0.52], [0, 7.59, 0], [0.52, 0, 6.55]], "electronic_permittivity_tensor": [[2.1, 0, 0.02], [0, 2.1, 0], [0.02, 0, 2.15]], "born_charges_e": [{"site": "Sr", "mean": 2.53, "tensor": [[2.45, -0.12, 0], [-0.11, 2.47, -0.04], [0.06, -0.02, 2.68]]}, {"site": "Hf", "mean": 4.39, "tensor": [[4.37, 0.08, 0.19], [0.09, 4.35, -0.07], [0.13, -0.05, 4.45]]}, {"site": "F1", "mean": -1.18, "tensor": [[-1.35, 0.8, -0.06], [0.76, -1.49, 0.05], [-0.05, 0.05, -0.7]]}, {"site": "F2", "mean": -1.12, "tensor": [[-0.96, -0.35, -0.27], [-0.36, -0.97, -0.17], [-0.27, -0.15, -1.44]]}, {"site": "F3", "mean": -1.18, "tensor": [[-1.16, -0.53, 0.18], [-0.54, -1.2, 0.21], [0.21, 0.22, -1.17]]}, {"site": "F4", "mean": -1.11, "tensor": [[-0.82, -0.18, 0.16], [-0.18, -0.79, 0.29], [0.14, 0.27, -1.71]]}, {"site": "F5", "mean": -1.15, "tensor": [[-1.02, 0.43, -0.26], [0.42, -1.0, 0.24], [-0.27, 0.27, -1.43]]}, {"site": "F6", "mean": -1.19, "tensor": [[-1.51, -0.78, 0.06], [-0.82, -1.36, 0.06], [0.06, 0.07, -0.68]]}], "infrared_active_frequencies_cm-1": [31, 35, 57, 57, 64, 80, 82, 90, 90, 105, 118, 121, 132, 138, 151, 168, 174, 179, 187, 205, 208, 213, 214, 223, 224, 263, 264, 289, 313, 320, 340, 371, 374, 383, 391, 419, 427, 450, 493, 498, 511, 516, 519, 608, 609], "permittivity_that_each_adds": [0.0, 0.03, 0.0, 0.0, 0.0, 0.08, 0.0, 1.09, 1.02, 0.04, 0.02, 0.12, 0.09, 0.0, 0.39, 0.2, 0.05, 0.05, 0.02, 0.11, 0.1, 0.11, 0.1, 0.04, 0.0, 0.0, 0.01, 0.54, 0.12, 0.1, 0.0, 0.04, 0.02, 0.02, 0.03, 0.08, 0.05, 0.12, 0.02, 0.0, 0.06, 0.13, 0.09, 0.0, 0.0], "other_optical_frequencies_cm-1": [43, 44, 49, 51, 69, 74, 79, 85, 90, 101, 113, 116, 121, 125, 134, 136, 140, 144, 160, 191, 193, 197, 200, 201, 209, 212, 221, 236, 256, 260, 308, 321, 336, 356, 396, 399, 430, 431, 456, 457, 479, 484, 496, 514, 514, 533, 607, 608], "highest_polar_longitudinal_frequency_cm-1": 609}, "structure": {"cell": {"a": 5.983, "b": 6.031, "c": 14.378, "beta": 99.05}, "sites": [["Sr", "4e", 0.1498, 0.0975, 0.1384], ["Hf", "4e", 0.3248, 0.1363, 0.4021], ["F", "4e", 0.1031, 0.6041, 0.911], ["F", "4e", 0.1079, 0.2115, 0.7935], ["F", "4e", 0.1347, 0.1383, 0.9619], ["F", "4e", 0.405, 0.4988, 0.7836], ["F", "4e", 0.4127, 0.1067, 0.5534], ["F", "4e", 0.4281, 0.644, 0.5916]], "relaxed_in": "r²SCAN", "starting_structure": "a measured one from the Crystallography Open Database"}, "ground_state": {"method": "r²SCAN", "program": "dft", "energy_above_hull_meV_per_atom": 15, "magnetic_order": "none"}, "notes_on_the_results": {"notes": ["Of the 5.11 that the ions add to the mean permittivity, 1.09 comes from the vibration at 90 cm⁻¹ (kinetic energy 52% Sr and 44% F), 1.02 from that at 90 cm⁻¹ (66% F and 33% Sr) and 0.54 from that at 289 cm⁻¹ (82% F and 12% Hf). The polar vibrations' mean frequency, weighted by what each adds and taken over inverse squares, is 122 cm⁻¹. That leaves out those under 80 cm⁻¹, which together add only 0.04.", "The lowest optical vibration's kinetic energy is 47% Hf, 35% F and 18% Sr, and the highest one's 100% F.", "The structure's symmetry forbids piezoelectricity.", "The remaining notes are on the crystal's structure and ground state.", "The crystal lies 15 meV per atom above another structure of this formula, one from OQMD in space group Cmme."]}, "run_times": {"this_property": ["r²SCAN DFPT Γ-point phonons, permittivity and Born charges with their ground state (32 atoms, 24 k-points, further k-points of its own for the field's response): 2.3 min on 16 vCPUs (AMD EPYC)."]}}